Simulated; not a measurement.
{"formula": "Ag2HgS2", "space_group": "P2_1/c", "property": "effective masses", "method": {"name": "r²SCAN without spin–orbit coupling or phonons, as the bare bands' conductivity masses, averaged over each edge's carriers at 300 K", "program": "The DFT code and BoltzTraP2 26.3.1", "known_error": "In our tests against HSE06 with spin–orbit coupling, r²SCAN's mean masses were 8% off for the electrons of 12 semiconductors and 13% off for the holes of nine, which were mostly too light."}, "notes": ["A carrier's mass is the harmonic mean over directions.", "The distance to the next band is the least at one k-point, among the states within 0.1 eV of the edge.", "The remaining notes are on the crystal's structure and ground state.", "A real form can lie above another if it is made at high pressure or temperature. DFT can also misrank two forms, as r²SCAN puts rutile above anatase, and hcp Co above bcc.", "r²SCAN puts Cu's and Ag's filled d levels too high, so such a compound's gap is typically 0.6 to 1.1 eV too narrow, and can close."], "caution": "The crystal's structure or ground state is in some doubt; see the notes after the results.", "structure": {"cell": {"a": 4.127, "b": 7.927, "c": 6.726, "beta": 109.39}, "sites": [["Ag", "4e", 0.3813, 0.1489, 0.5959], ["Hg", "2a", 0, 0, 0], ["S", "4e", 0.1903, 0.6264, 0.2353]], "relaxed_in": "r²SCAN", "starting_structure": "a measured one from the Crystallography Open Database"}, "values": {"electron_mass_mₑ": 0.19, "electron_masses_by_direction_mₑ": {"at 3° from c": 0.14, "along b": 0.19, "at 3° from the normal to the bc plane": 0.28}, "electron_density_of_states_mass_mₑ": 0.19, "effective_density_of_conduction_states_at_300_K_per_cm3": 2e+18, "conduction_bottom_at": "Γ", "distance_to_the_next_conduction_band_eV": 1.69, "hole_mass_mₑ": 1.3, "hole_masses_by_direction_mₑ": {"normal to the bc plane": 0.64, "along b": 2.2, "along c": 2.9}, "hole_density_of_states_mass_mₑ": 2.2, "effective_density_of_valence_states_at_300_K_per_cm3": 7.9e+19, "valence_top_at": "Γ", "distance_to_the_next_valence_band_eV": 0.01}, "ground_state": {"method": "r²SCAN", "program": "dft", "energy_above_hull_meV_per_atom": 12, "magnetic_order": "none"}, "notes_on_the_results": {"notes": ["The remaining notes are on the crystal's structure and ground state.", "The crystal lies 12 meV per atom above another structure of this formula, one from Alexandria in space group C2/m."]}, "run_times": {"this_property": ["r²SCAN single point with band energies, 5 runs (10 atoms, 108 k-points): from 9 s (bands at 90 k-points) to 25 s (bands at 320 k-points) on 16 vCPUs, summing to 70 s.", "r²SCAN single point with band energies (10 atoms, 108 k-points, bands at 1 k-point): 19 s on 4 vCPUs (AMD EPYC).", "BoltzTraP2, band interpolation and Boltzmann transport (10 atoms, 5 bands, 598 irreducible k-points): 8 s on 4 vCPUs (AMD EPYC).", "Together these used 20 vCPU-minutes."]}}